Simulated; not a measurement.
{"formula": "Ti9InGa2", "space_group": "P4/mmm", "property": "a calculation that gave no result", "of": {"calculation": "magnetocrystalline anisotropy", "settings": {"functional": "r2SCAN", "self-consistent": false}}, "method": {"name": "magnetocrystalline anisotropy, for the crystal as relaxed in r²SCAN", "program": "dft"}, "notes": ["The remaining notes are on the crystal's structure and ground state.", "r²SCAN can give a metal moments that are too large, or that the real one lacks, and can choose the wrong order."], "caution": "The crystal's structure or ground state is in some doubt; see the notes after the results.", "structure": {"cell": {"a": 4.088, "c": 12.083}, "sites": [["Ti", "1a", 0, 0, 0], ["Ti", "2e", 0, 0.5, 0.5], ["Ti", "2g", 0, 0, 0.338], ["Ti", "4i", 0, 0.5, 0.1757], ["In", "1c", 0.5, 0.5, 0], ["Ga", "2h", 0.5, 0.5, 0.3369]], "relaxed_in": "r²SCAN", "starting_structure": "a calculated one from the Alexandria database"}, "ground_state": {"method": "r²SCAN", "program": "dft", "energy_above_hull_meV_per_atom": 19, "magnetic_order": "antiferromagnetic", "kind_of_order_is_decided_in_this_method": false}, "notes_on_the_results": {"notes": ["The anisotropy is not settled, since the spins' response to spin–orbit coupling could not be solved.", "The remaining notes are on the crystal's structure and ground state.", "The magnetic order is undecided, since the lowest states are too close to rank with confidence."]}, "run_times": {"this_calculation": ["r²SCAN single point with force-theorem magnetic anisotropy, stopped by an error (24 atoms, 98 k-points, spin-polarised): 97 s on 16 vCPUs (AMD EPYC)."]}}